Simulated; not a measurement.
{"formula": "TbCo12B6", "space_group": "R-3m", "property": "relaxed structure and formation energy", "method": {"name": "r²SCAN", "program": "our DFT code", "known_error": "On magnetic metals in our tests, it missed measured formation enthalpies by 0.08 eV per atom and volumes by 2% on average. Its competing phases and elements may have used one too. Put on one zero, their energies agreed within 0.13 meV per atom in nine of ten, but about one magnetic run in fifty ended in another state."}, "notes": ["A learned potential took the relaxation's first steps, and DFT finished it. No distortion of lower symmetry was looked for, except any that an order of spins or orbitals brings, so the crystal may be unstable against one.", "The hull is built from a list of measured and predicted phases of these elements, in the same method. Most of those were relaxed by a learned potential and then loosely by DFT, which in a few left the potential's cell as it was.", "The states at the Fermi level are averaged over about 0.1 eV.", "A label such as Co1 counts that element's sites, in the structure's order.", "Our list of phases has no other structure of this formula, so none was compared.", "Tb is calculated as trivalent, with its 4f electrons held in the core, so their moment and levels are left out. Its PAW file is pslibrary's, regenerated with an added f projector that was set by agreement with VASP.", "Holding 4f in the core leaves false steps in formation energy from one lanthanide to the next. The energy above the hull mostly cancels these steps. r²SCAN puts the magnetic metals Cr, Fe and Co too low in energy beside many of their compounds, so one that has been made can seem unstable, most of all where that element is among its competing phases. In our tests, the formation energies of CoSb, Co₂P, Zr₂Co, HfCo₂, FeGe, FeSi and Cr₃Si lay about 0.1 to 0.2 eV per atom above measured ones, but those of Pt's alloys with Cr or Fe (CrPt₃, FePt, FePt₃ and Fe₃Pt) lay about as far below. A frozen 4f shell overstates the lanthanides' contraction.", "r²SCAN can give a metal moments that are too large, or that the real one lacks, and can choose the wrong order."], "values": {"formation_energy_eV_per_atom": -0.252, "energy_above_hull_meV_per_atom": 20, "band_gap_eV": 0.0, "states_at_fermi_level_per_eV_per_atom": 0.58, "unenhanced_sommerfeld_coefficient_mJ_per_K2_per_mol_of_atoms": 1.36, "density_g_per_cm3": 8.34, "volume_Å3_per_atom": 9.76, "magnetic_order_without_4f_moments": "ferromagnetic", "kind_of_order_is_decided_in_this_method": true, "net_moment_without_4f_moments_μB_per_formula_unit": 9.57, "dimensions_of_bonding": 3, "is_polar": false, "nearest_neighbours_Å": {"Co–B": 2.01, "Tb–B": 3.0}, "neighbours": {"Tb": "6 B at 3.00 Å and 18 Co (6 at 3.07 and 12 at 3.21 Å)", "Co1": "4 B (2 at 2.01 and 2 at 2.02 Å), 7 Co (2 at 2.46, 3 at 2.48 and 2 at 2.51 Å) and 2 Tb at 3.21 Å", "Co2": "3 B (1 at 2.09 and 2 at 2.11 Å), 9 Co at 2.44 to 2.54 Å and 1 Tb at 3.07 Å [1 more B at 2.80 Å]", "B": "7 Co at 2.01 to 2.11 Å and 1 Tb at 3.00 Å [BCo₇Tb square antiprism]"}, "lowest_mixture_of_other_formulas": [{"formula": "TbCo4B4", "space_group": "P4_2/n", "share_of_atoms": 0.474, "formation_energy_eV_per_atom": -0.447, "structure_is_by_analogy": true}, {"formula": "Co", "share_of_atoms": 0.316}, {"formula": "CoB", "space_group": "Pnma", "share_of_atoms": 0.21, "formation_energy_eV_per_atom": -0.287, "structure_is_from": "the Materials Project"}], "energy_above_that_mixture_meV_per_atom": 20}, "structure": {"cell": {"a": 9.343, "c": 7.357}, "sites": [["Tb", "3a", 0, 0, 0], ["Co", "18g", 0.3674, 0, 0.5], ["Co", "18h", 0.0907, 0.9093, 0.3671], ["B", "18h", 0.1492, 0.8508, 0.6199]], "relaxed_in": "r²SCAN", "before_relaxation": {"source": "a calculated one from the Materials Project", "space_group": "R-3m", "cell": {"a": 9.343, "c": 7.352}, "sites": [["Tb", "3a", 0, 0, 0], ["Co", "18g", 0.3672, 0, 0.5], ["Co", "18h", 0.0907, 0.9093, 0.367], ["B", "18h", 0.149, 0.851, 0.6202]]}}, "notes_on_the_results": {"notes": ["The formation energy is relative to hcp Tb (taken without spin, though weak 5d moments would lower that metal by about 20 meV per atom in r²SCAN with 4f frozen), ferromagnetic fcc Co (lower in r²SCAN than its usual form) and α-rhombohedral B.", "The relaxed crystal is itself among the listed phases, one from the Materials Project, and the Materials Project or the COD lists a sample in its space group."]}, "run_times": {"relaxation_and_ground_state": ["The learned potential PET-OMat, first guess at the structure, which DFT may not use (19 atoms): 7 s on 4 vCPUs (AMD EPYC).", "Our DFT code, r²SCAN single point, 2 runs (19 atoms): 20 s (275 k-points, light settings) and 23 s (4×4×4 k-mesh, spin-polarised) on 4 vCPUs (AMD EPYC).", "Our DFT code, r²SCAN single point, 14 runs (spin-polarised): from 12 s (19 atoms, 275 k-points, light settings) to 5.7 min (76 atoms, 256 k-points) on 16 vCPUs (AMD EPYC), summing to 17 min.", "Our DFT code, r²SCAN relaxation, 4 runs (spin-polarised): from 23 s (19 atoms, 208 k-points, 5 steps) to 4.5 min (76 atoms, 60 k-points, 6 steps) on 16 vCPUs (AMD EPYC), summing to 8.6 min.", "Our DFT code, r²SCAN single point, 4 runs (19 atoms, 275 k-points, spin-polarised, light settings): 56 s to 6.2 min each on 16 vCPUs (AMD EPYC), summing to 14 min.", "Our DFT code, r²SCAN single point, 2 runs (spin-polarised, light settings): 14 min (38 atoms, 216 k-points) and 54 min (76 atoms, 128 k-points) on 32 vCPUs (Intel Xeon).", "Our DFT code, r²SCAN single point, with its SCF unconverged, 2 runs (spin-polarised, light settings): 11 min (38 atoms, 216 k-points) and 29 min (76 atoms, 128 k-points) on 16 vCPUs (AMD EPYC).", "Our DFT code, r²SCAN relaxation (38 atoms, 120 k-points, spin-polarised, 10 steps): 22 min on 16 vCPUs (AMD EPYC).", "Our DFT code, r²SCAN single point with band energies (19 atoms, 1,024 k-points, bands at 164 k-points, spin-polarised): 47 s on 16 vCPUs (AMD EPYC).", "Together these used 64 vCPU-hours."]}}